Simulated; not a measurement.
{"formula": "PtSe2", "space_group": "P-3m1", "property": "relaxed structure and ground state", "method": {"name": "vdW-DF3-opt2", "program": "VASP 6.6.1", "in_general": "The crystal is relaxed with density functional theory in VASP, a plane-wave PAW code, using vdW-DF3-opt2, a nonlocal van der Waals functional, with spin. DFT starts from a learned potential's guess (PET-MAD or PET-OMat) where that lies near the starting structure, and from the starting structure too where the guess goes far. A few collinear magnetic orders are tried wherever a moment survives, and the relaxation keeps the starting symmetry unless such an order lowers it. All this is at 0 K, for perfectly ordered crystals, without zero-point energy, spin–orbit coupling or a Hubbard U. VASP gives the energies, forces and stresses, and our own optimiser moves the atoms and the cell, with the stress corrected for the finite cutoff."}, "structure": {"cell": {"a": 3.783, "c": 4.943}, "sites": [["Pt", "1a", 0, 0, 0], ["Se", "2d", "1/3", "2/3", 0.2611]], "relaxed_in": "vdW-DF3-opt2", "starting_structure": "a measured one from the Crystallography Open Database", "before_relaxation": {"space_group": "P-3m1", "cell": {"a": 3.731, "c": 5.072}, "sites": [["Pt", "1a", 0, 0, 0], ["Se", "2d", "1/3", "2/3", 0.25]]}}, "values": {"volume_Å3_per_atom": 20.42, "density_g_per_cm3": 9.57, "formation_energy_eV_per_atom": -0.386, "band_gap_eV": 0.0, "magnetic_order": "none"}, "measured": ["Measured at an unlisted temperature: a = 3.731 Å and c = 5.072 Å (Zeitschrift für Physikalische Chemie, Abteilung B: Chemie der Elementarprozesse, Aufbau der Materie 2, 349, 1929; COD 1539198). Cells that old were often given in kX units, and so may be 0.2% too short. The relaxed volume is 0.2% larger. In the measured cell, the relaxed fractional coordinates put every atom within 0.06 Å of its measured place."], "notes_on_the_results": {"notes": ["Relaxed PtSe₂: space group P-3m1, 3 atoms in the primitive cell, 20.42 Å³ per atom, 9.57 g/cm³", "Neighbours: Pt has 6 Se at 2.54 Å [PtSe₆ octahedron, angles 84 to 96°]. Se has 3 Pt at 2.54 Å. The shortest Pt–Pt distance is 3.78 Å.", "The strongest bonds, judged by their lengths, form layers, and the shortest contact between those is Se–Se at 3.22 Å.", "Formation energy: −0.386 eV per atom, from fcc Pt (space group Fm-3m) and trigonal Se (space group P3_121).", "Magnetism: no moments. No lower state came from starting with parallel spins.", "Band gap (vdW-DF3-opt2): none, so it is a metal. Its electrons could fill whole bands, but these overlap the next by at least 0.81 eV. The density of states at the Fermi level, averaged over about 0.1 eV, is 0.26 per eV per atom."]}, "run_times": {"this_calculation": ["VASP, vdW-DF3-opt2 single point, 3 runs (3 atoms, light settings): from 16 s (525 k-points) to 19 s (525 k-points, spin-polarised) on 16 vCPUs, summing to 53 s.", "The learned potential PET-OMat, finite-difference Hessian to precondition DFT's relaxation, 3 runs (3 atoms): 8 to 11 s each on 4 vCPUs (AMD EPYC), summing to 28 s.", "VASP, vdW-DF3-opt2 relaxation, 3 runs (3 atoms): from 53 s (384 k-points, 3 steps) to 2.0 min (2,112 k-points, 3 steps) on 16 vCPUs (AMD EPYC), summing to 4.3 min.", "VASP, vdW-DF3-opt2 single point with band energies (3 atoms, 864 k-points, bands at 227 k-points): 39 s on 16 vCPUs (AMD EPYC).", "Together these used 95 vCPU-minutes."]}}